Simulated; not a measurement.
{"formula": "BaIr3Si2", "space_group": "P6/mmm", "property": "Bader charges", "method": {"name": "r²SCAN, with Bader's analysis of the density", "program": "our DFT code", "known_error": "In our tests on over 100 crystals, our DFT code's and VASP's mean charges of an element differed by 0.01 e in the median, and by about 0.3 e at most, in perchlorates, where our DFT code's match a calculation with all the electrons."}, "notes": ["A Bader charge is not an oxidation state: in a salt it's usually smaller, and in an alloy it also counts how the atoms share the space.", "Our own script averages the atoms' charges, and gives any maximum of the density on a bond between two like atoms of a non-metal or metalloid to those atoms.", "Electrons between the atoms, as in an electride, count as an atom's unless the density has a maximum there.", "The values leave out spin–orbit coupling."], "values": {"mean_charges_e": {"Ba": 1.29, "Ir": -1.07, "Si": 0.95}, "mean_basin_volumes_Å3": {"Ba": 21.5, "Ir": 20.8, "Si": 10.4}}, "structure": {"cell": {"a": 5.816, "c": 3.577}, "sites": [["Ba", "1a", 0, 0, 0], ["Ir", "3g", 0.5, 0, 0.5], ["Si", "2c", "1/3", "2/3", 0]], "relaxed_in": "r²SCAN", "starting_structure": "a calculated one from the Alexandria database"}, "ground_state": {"method": "r²SCAN", "program": "our DFT code", "energy_above_hull_meV_per_atom": 73, "magnetic_order": "none"}, "run_times": {"this_property": ["Our DFT code, r²SCAN single point with Bader charges (6 atoms, 1,134 k-points): 21 s on 4 vCPUs (AMD EPYC)."]}}